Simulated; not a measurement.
{"formula": "SrGaO(BO3)", "space_group": "Pccn", "property": "core-level binding energy in X-ray photoemission", "of": {"line": "Sr 3d5/2"}, "method": {"name": "HSE06 without the valence electrons' spin–orbit coupling, with a core electron taken out of one atom in a supercell of 112 atoms, and the valence electrons relaxed (ΔSCF)", "program": "dft", "known_error": "In our tests without moments, this calculation in HSE06 put 15 measured lines of elements past Ti too low by 0.4 to 2.8 eV, so only differences between one element's crystals should be set against measurements."}, "notes": ["The hole leaves the supercell charged. The DFT code adds 0.60 eV for its periodic images, with the electrons' permittivity of 2.6 to 2.8 that it gives in r²SCAN.", "Counted from the valence band's top, an energy tells as much of that top as of the atom's charge, and a spectrum that is counted from the Fermi level would lie higher.", "The energies are the calculation's own, with no measured line to set their scale. In the supercell, the DFT code's search for a lower state of the electrons was off. Satellites, vibrations and surfaces are left out.", "The remaining notes are on the crystal's structure and ground state.", "The gap in r²SCAN is typically 20 to 30% too narrow, by our tests."], "values": {"binding_energy_from_the_valence_band_top_eV": 129.39, "counted_from": "the valence band's top"}, "structure": {"cell": {"a": 8.943, "b": 15.324, "c": 5.809}, "sites": [["Sr", "8e", 0.1171, 0.1489, 0.1121], ["Ga", "8e", 0.2387, 0.5512, 0.1292], ["B", "8e", 0.019, 0.6437, 0.8671], ["O", "8e", 0.0708, 0.6177, 0.0818], ["O", "8e", 0.0969, 0.6236, 0.6676], ["O", "8e", 0.1113, 0.1893, 0.6484], ["O", "8e", 0.2259, 0.0196, 0.8812]], "relaxed_in": "r²SCAN", "starting_structure": "a measured one from the Crystallography Open Database"}, "ground_state": {"method": "r²SCAN", "program": "dft", "energy_above_hull_meV_per_atom": 0, "magnetic_order": "none"}, "notes_on_the_results": {"notes": ["The same calculation in plain r²SCAN gives 131.51 eV. Part of that difference is the core's own, and alike in all of the element's crystals."]}, "run_times": {"this_property": ["HSE06 single point (56 atoms, 8 k-points): 96 s on 16 vCPUs (Intel Xeon).", "r²SCAN DFPT permittivity and Born charges with their ground state (56 atoms, 12 k-points, further k-points of its own for the field's response): 64 s on 16 vCPUs (AMD EPYC).", "pydefect, image-charge correction: 2 s on 4 vCPUs (AMD EPYC).", "HSE06 ΔSCF core-level binding energy from a ground state and a spin-polarised core-hole run (112 atoms, 4 k-points): 30 min on 32 vCPUs (AMD EPYC).", "r²SCAN single point (56 atoms, 8 k-points): 39 s on 4 vCPUs (Intel Xeon).", "r²SCAN ΔSCF core-level binding energy from a ground state and a spin-polarised core-hole run (112 atoms, 4 k-points): 2.9 min on 16 vCPUs (Intel Xeon).", "Together these used 17 vCPU-hours."]}}